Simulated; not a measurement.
{"formula": "IrBr3", "space_group": "P-31m", "property": "refractive index and optical absorption", "method": {"name": "r²SCAN+rVV10 by independent particles, moved to HSE06's gap, without excitons, local fields, phonons or spin–orbit coupling", "program": "dft", "known_error": "In our tests on 54 crystals with direct gaps over 1.2 eV, it missed the refractive index measured below the gap by 3% on average, while Abbe numbers were about a quarter too high, and absorption near the edge was often only half the measured."}, "notes": ["Local fields would lower the index and the absorption most for light polarised perpendicular to its layers. In our tests on four layered semiconductors, that index less the one within the layers was 0.2 to 0.6 too high, so a large birefringence may be half the real one, and a small one many times too small or of the wrong sign. If p, d or f levels of Ir form a band edge, spin–orbit coupling mixes them, which can brighten a weak or forbidden transition, though not one that parity forbids.", "If this gap lies between the filled and the empty d levels of Ir, excitations within that shell can absorb light far below it.", "The onsets share the error of HSE06's gap. In our tests on nine compounds of Pd, Pt or Ir without moments, none an oxide, fluoride or chloride, HSE06 missed the measured gap by 0.3 eV on average, either way.", "The remaining notes are on the crystal's structure and ground state.", "In our tests on compounds of Rh, Ir, Pd, Pt or Au with oxygen or a halogen, the gap in r²SCAN+rVV10 was typically 30 to 50% narrower than HSE06's, which may itself be too wide."], "caution": "Some of these results are doubtful; see the notes after them.", "structure": {"cell": {"a": 6.344, "c": 6.114}, "sites": [["Ir", "2c", "1/3", "2/3", 0], ["Br", "6k", 0.3483, 0, 0.2271]], "relaxed_in": "r²SCAN+rVV10", "starting_structure": "a calculated one from the Open Quantum Materials Database"}, "values": {"refractive_index_at_long_wavelengths": 2.33, "electronic_permittivity": 5.45, "refractive_index_at_589_nm": 2.48, "refractive_index_at_589_nm_by_polarisation": {"across c": 2.56, "along c": 2.31}, "birefringence_at_long_wavelengths": 0.2, "birefringence_at_589_nm": 0.255, "abbe_number": 10, "onset_of_direct_absorption_at_1_per_μm_eV": 3.0, "onset_above_band_gap_eV": 0.24, "onset_of_direct_absorption_at_10_per_μm_eV": 3.19, "direct_absorption_at_589_nm_per_μm": 0, "efficiency_of_an_ideal_solar_cell_0.5_μm_thick_by_direct_absorption_percent": 4.3}, "ground_state": {"method": "r²SCAN+rVV10", "program": "dft", "energy_above_hull_meV_per_atom": 10, "magnetic_order": "none"}, "notes_on_the_results": {"notes": ["Every transition is moved up by 1.07 eV, which makes the least direct gap 2.97 eV, as in HSE06. The band gap in HSE06 is 2.76 eV, and without phonons nothing is absorbed between the two.", "The transition across r²SCAN+rVV10's least direct gap, at L, is forbidden or nearly so: its Kane energy 2|p|²/m is under 0.01 eV. The first transition at that point whose mean Kane energy is 1 eV or more lies 2.05 eV higher.", "The polarisations' onsets lie close together: their spread, from where one reaches 1 per μm to where all do, is 0.01 eV.", "Up to 10 eV, the mean ε₂, smoothed by 0.1 eV, has peaks of 3.9 at 3.9 eV, 8.4 at 5.4 eV and 4.3 at 7.8 eV.", "Sunlight (AM1.5G) offers 3.4 mA/cm² above the band gap of 2.76 eV, of which a film 500 nm thick on a mirror, with no reflection at its front, absorbs 1.9 by direct transitions. With only the radiative loss of a perfect absorber with that gap, a film's efficiency would be 4.3%.", "Spin–orbit coupling, which is left out, narrows the least direct gap by 0.12 eV, and may move the onsets by as much.", "The remaining notes are on the crystal's structure and ground state.", "The crystal lies 10 meV per atom above another structure of this formula, one built by analogy in space group Fddd.", "Another structure of this formula, one from the Materials Project in space group C2/m, lies 8 meV per atom below the crystal."]}, "run_times": {"this_property": ["HSE06 single point with band energies (8 atoms, 4×4×4 k-mesh, bands at 2 k-points): 21 s on 16 vCPUs (Intel Xeon).", "r²SCAN+rVV10 single point with independent-particle optics (8 atoms, 96 k-points, 87 bands, k·p interpolation between the k-points): 39 s on 4 vCPUs (Intel Xeon).", "r²SCAN+rVV10 single point with independent-particle optics (8 atoms, 96 k-points, 1 k-point for the optics, 25 empty bands): 19 s on 4 vCPUs (Intel Xeon).", "Together these used 9.5 vCPU-minutes."]}}